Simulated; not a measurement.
{"formula": "Nb3Ir", "space_group": "Pm-3n", "property": "relaxed structure and ground state", "method": {"name": "r²SCAN+D3", "program": "dft", "in_general": "The crystal is relaxed with density functional theory in a plane-wave PAW code, using r²SCAN+D3, with spin. That is r²SCAN, a meta-GGA functional, with the D3(BJ) correction for dispersion forces. DFT starts from a learned potential's guess (PET-MAD or PET-OMat) where that lies near the starting structure, and from the starting structure too where the guess goes far. A few collinear magnetic orders are tried wherever a moment survives, and the relaxation keeps the starting symmetry unless such an order lowers it. All this is at 0 K, for perfectly ordered crystals, without zero-point energy, spin–orbit coupling or a Hubbard U. D3 adds an attraction between pairs of atoms, whose strength goes by their elements and their numbers of neighbours. It is used with Becke–Johnson damping and without its three-body term. D4 has one, but its pair terms differ too, since they depend on charges and have other fitted numbers. In the binding between layers, chains or molecules, that difference outweighed the triples in about half of 38 crystals that we compared. For some elements the pairs' strength can change abruptly with the number of neighbours, which put steps of up to 75 meV per atom in the energies of their measured crystals as we scaled the cells. Such steps turned up with Cr, Mn, Fe, Co, Ni, Ge, Mo, Tc, Ru, Pd, In, Sn, W, Re, Tl and Pb, though seldom with some of them."}, "structure": {"cell": {"a": 5.124}, "sites": [["Nb", "6c", 0.25, 0, 0.5], ["Ir", "2a", 0, 0, 0]], "relaxed_in": "r²SCAN+D3", "starting_structure": "a measured one from the Crystallography Open Database", "before_relaxation": {"space_group": "Pm-3n", "cell": {"a": 5.131}, "sites": [["Nb", "6c", 0.25, 0, 0.5], ["Ir", "2a", 0, 0, 0]]}}, "values": {"volume_Å3_per_atom": 16.82, "density_g_per_cm3": 11.62, "formation_energy_eV_per_atom": -0.484, "band_gap_eV": 0.0, "magnetic_order": "none"}, "measured": ["Measured at an unlisted temperature: a = 5.131 Å (Geller et al., Journal of the American Chemical Society 77, 1502, 1955; COD 4124664). The relaxed volume is 0.4% smaller."], "notes_on_the_results": {"notes": ["Relaxed Nb₃Ir: space group Pm-3n, 8 atoms in the primitive cell, 16.82 Å³ per atom, 11.62 g/cm³", "Neighbours: Nb has 10 Nb (2 at 2.56 and 8 at 3.14 Å) and 4 Ir at 2.86 Å. Ir has 12 Nb at 2.86 Å [icosahedron].", "Formation energy: −0.484 eV per atom, from bcc Nb (space group Im-3m) and fcc Ir (space group Fm-3m).", "Magnetism: no moments. No lower state came from starting with parallel spins.", "Band gap (r²SCAN+D3): none, so it is a metal. The density of states at the Fermi level, averaged over about 0.1 eV, is 0.55 per eV per atom."]}, "run_times": {"this_calculation": ["r²SCAN+D3 single point, 5 runs (8 atoms): from 7 s (5×5×5 k-mesh, spin-polarised) to 11 s (256 k-points, spin-polarised, light settings) on 4 vCPUs, summing to 46 s.", "r²SCAN+D3 relaxation (8 atoms, 7×7×7 k-mesh, 5 steps): 13 s on 4 vCPUs (Intel Xeon).", "r²SCAN+D3 single point with band energies (8 atoms, 500 k-points, bands at 78 k-points): 9 s on 4 vCPUs (Intel Xeon).", "s-dftd3, D3 dispersion energies at several volumes (8 atoms): 1 s on 4 vCPUs (Intel Xeon).", "Together these used 4.6 vCPU-minutes."]}}